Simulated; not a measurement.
{"formula": "TeSe", "space_group": "I4/m", "property": "electric field gradients and quadrupole couplings", "method": {"name": "r²SCAN+rVV10", "program": "dft", "known_error": "In our tests on 74 crystals, 83 quadrupole couplings of various elements lay typically 10% from the measured ones, and within 25% four times in five, though small ones can be far off."}, "notes": ["The gradients are for atoms at rest. Vzz is the tensor's principal value of largest size.", "Spin–orbit coupling is left out, which can move the gradients at and beside Te. In our tests it moved some heavy elements' by next to nothing, and Bi's in Bi₂Se₃ by over half."], "caution": "Some of these results are doubtful; see the notes after them.", "structure": {"cell": {"a": 8.998, "c": 5.848}, "sites": [["Te", "8h", 0.097, 0.2618, 0], ["Se", "8h", 0.2134, 0.6106, 0]], "relaxed_in": "r²SCAN+rVV10", "starting_structure": "a calculated one from the Alexandria database"}, "values": {"sites": {"Te": {"Vzz_1e21_V_per_m2": -55.8, "asymmetry": 0.68}, "Se": {"Vzz_1e21_V_per_m2": -25.0, "asymmetry": 0.21, "Vzz_axis": "at right angles to c"}}}, "ground_state": {"method": "r²SCAN+rVV10", "program": "dft", "energy_above_hull_meV_per_atom": 134, "magnetic_order": "none"}, "notes_on_the_results": {"notes": ["By Löwdin's projections, Se's p orbital along the axis of Vzz holds 1.62 electrons, and the two across it 1.33 each on average. These counts move charge from anions to cations, so they compare only between sites with like neighbours, and to about 0.03 electron. In our tests such counts followed large changes of a gradient, but not always those of about 10%.", "At Te, a coarser mesh of k-points may change the gradient by up to a quarter, or by 0.04 × 10²¹ V/m² where it is small.", "The remaining notes are on the crystal's structure and ground state.", "The crystal's relaxation moved far from the starting structure.", "Another structure of this formula, one from the Materials Project in space group P1, whose strongest bonds, judged by their lengths, form chains, lies 133 meV per atom below the crystal."]}, "run_times": {"this_property": ["r²SCAN+rVV10 single point with electric field gradients, 2 runs (8 atoms): 12 s (864 k-points) and 23 s (2,048 k-points) on 16 vCPUs (AMD EPYC).", "r²SCAN+rVV10 single point (8 atoms, 360 k-points): 28 s on 4 vCPUs (AMD EPYC).", "Together these used 11 vCPU-minutes."]}}